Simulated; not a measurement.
{"formula": "TaON", "space_group": "P2_1/c", "property": "dielectric response", "method": {"name": "r²SCAN perturbation theory, at 0 K", "program": "our DFT code", "known_error": "In our tests against measurements, in r²SCAN, electronic permittivities over 5, in transition metals' compounds, were typically 16% too high (12 crystals), and static ones from 20 to 40 were 16% off (20, mostly measured at room temperature)."}, "notes": ["The indices and the reflectance, at normal incidence, hold well below the gap and above the vibrations, and the polarisability is by Clausius and Mossotti's relation. A single permittivity is a mean over directions, and the single index and the reflectance follow from the mean electronic permittivity. The principal indices are listed lowest first, and the birefringence is their spread.", "Tensors have x along a and y in the plane of a and b, and a Born tensor is that of the atom at its site's listed position, with a row for each direction of the field.", "The listed frequencies are harmonic, at Γ and transverse, with each degenerate set given once. Stability away from Γ wasn't calculated.", "The values leave out spin–orbit coupling.", "The remaining notes are on the crystal's structure and ground state.", "The gap in r²SCAN is typically 20 to 30% too narrow, by our tests."], "caution": "The crystal's structure or ground state is in some doubt; see the notes after the results.", "structure": {"cell": {"a": 4.971, "b": 5.035, "c": 5.186, "beta": 99.63}, "sites": [["Ta", "4e", 0.2069, 0.0453, 0.2839], ["O", "4e", 0.4378, 0.1742, 0.653], ["N", "4e", 0.0558, 0.744, 0.5211]], "relaxed_in": "r²SCAN", "starting_structure": "a measured one from the Crystallography Open Database"}, "values": {"static_permittivity": 25.2, "electronic_permittivity": 7.9, "ionic_permittivity": 17.3, "refractive_index": 2.81, "principal_refractive_indices": [2.669, 2.806, 2.951], "birefringence": 0.281, "reflectance_below_the_gap": 0.226, "electronic_polarisability_Å3_per_formula_unit": 5.32, "static_permittivity_tensor": [[21.3, 0, -1.8], [0, 33.2, 0], [-1.8, 0, 21.1]], "electronic_permittivity_tensor": [[7.14, 0, -0.11], [0, 8.71, 0], [-0.11, 0, 7.86]], "born_charges_e": [{"site": "Ta", "mean": 6.36, "tensor": [[6.07, 0.51, -0.05], [0.31, 7.05, -0.03], [-0.04, -0.4, 5.96]]}, {"site": "O", "mean": -2.91, "tensor": [[-3.67, 1.5, -0.22], [1.56, -2.89, -0.79], [-0.26, -0.67, -2.17]]}, {"site": "N", "mean": -3.45, "tensor": [[-2.4, 0.2, 0.27], [0.46, -4.16, 0.4], [0.29, 0.64, -3.79]]}], "infrared_active_frequencies_cm-1": [162, 196, 258, 270, 272, 375, 423, 431, 445, 487, 514, 549, 627, 773, 828], "permittivity_that_each_adds": [0.01, 0.56, 1.61, 2.74, 0.16, 2.87, 0.84, 4.52, 0.16, 2.36, 0.14, 1.24, 0.01, 0.06, 0.03], "other_optical_frequencies_cm-1": [130, 144, 145, 175, 187, 260, 262, 377, 415, 426, 501, 502, 524, 658, 692, 740, 760, 845], "highest_polar_longitudinal_frequency_cm-1": 842}, "measured": ["Measured: highest zone-centre phonon 835 cm⁻¹ (powder, Raman at ambient conditions)."], "ground_state": {"method": "r²SCAN", "program": "our DFT code", "energy_above_hull_meV_per_atom": 0, "magnetic_order": "none"}, "notes_on_the_results": {"notes": ["Of the 17.3 that the ions add to the mean permittivity, 4.52 comes from the vibration at 431 cm⁻¹ (kinetic energy 49% N and 45% O), 2.87 from that at 375 cm⁻¹ (71% O, 18% N and 11% Ta) and 2.74 from that at 270 cm⁻¹ (91% O). The lowest vibration that adds 0.1 or more is at 196 cm⁻¹ (98% Ta), and adds 0.56. The polar vibrations' mean frequency, weighted by what each adds and taken over inverse squares, is 347 cm⁻¹.", "The lowest optical vibration's kinetic energy is 86% Ta and 12% O, and the highest one's 83% N and 17% O.", "The structure's symmetry forbids piezoelectricity.", "The remaining notes are on the crystal's structure and ground state.", "Only estimates put some other structures of this formula higher, so one may still be lower. They rest partly on a stored DFT result in ABINIT's r²SCAN, shifted by a fit to the scale of our DFT code's r²SCAN, and partly on a structure that a learned potential relaxed, and DFT didn't."]}, "run_times": {"this_property": ["Our DFT code, r²SCAN DFPT Γ-point phonons, permittivity and Born charges with their ground state (12 atoms, 120 k-points, 480-point k-mesh for the field's response in a reduced basis): 2.7 min on 16 vCPUs (AMD EPYC)."]}}